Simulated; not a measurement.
{"formula": "Ca3La2UP6", "space_group": "C2/m", "property": "electric field gradients and quadrupole couplings", "method": {"name": "r²SCAN+rVV10", "program": "dft", "known_error": "In our tests on 74 crystals, 83 quadrupole couplings of various elements lay typically 10% from the measured ones, and within 25% four times in five, though small ones can be far off."}, "notes": ["The gradients are for atoms at rest. Vzz is the tensor's principal value of largest size. A coupling is the size of eQVzz/h, for the isotope's tabulated quadrupole moment Q (Stone, IAEA, INDC(NDS)-0833, 2021). A site's number counts its element's sites in the structure's order.", "Spin–orbit coupling is left out, which can move the gradients at and beside U. In our tests it moved some heavy elements' by next to nothing, and Bi's in Bi₂Se₃ by over half."], "caution": "Some of these results are doubtful; see the notes after them.", "values": {"sites": {"Ca1": {"Vzz_1e21_V_per_m2": 2.77, "asymmetry": 0.44, "isotope": "43Ca", "quadrupole_coupling_size_MHz": 2.73, "highest_NQR_line_MHz": 0.574}, "Ca2": {"Vzz_1e21_V_per_m2": -1.32, "asymmetry": 0.06, "isotope": "43Ca", "quadrupole_coupling_size_MHz": 1.3, "highest_NQR_line_MHz": 0.279}, "La": {"Vzz_1e21_V_per_m2": 4.85, "asymmetry": 0.07, "Vzz_axis": "at 59° to its shortest bond (to P)", "isotope": "139La", "quadrupole_coupling_size_MHz": 24.1, "highest_NQR_line_MHz": 5.17}, "U": {"Vzz_1e21_V_per_m2": null}, "P1": {"Vzz_1e21_V_per_m2": -0.56, "asymmetry": 0.48}, "P2": {"Vzz_1e21_V_per_m2": -0.53, "asymmetry": 0.81}}}, "structure": {"cell": {"a": 7.234, "b": 12.512, "c": 7.079, "beta": 110.09}, "sites": [["Ca", "2a", 0, 0, 0], ["Ca", "4g", 0, 0.3302, 0], ["La", "4h", 0, 0.1664, 0.5], ["U", "2d", 0, 0.5, 0.5], ["P", "4i", 0.2739, 0, 0.7311], ["P", "8j", 0.2321, 0.3466, 0.7368]], "relaxed_in": "r²SCAN+rVV10", "starting_structure": "a calculated one from the Alexandria database"}, "ground_state": {"method": "r²SCAN+rVV10", "program": "dft", "energy_above_hull_meV_per_atom": 51, "magnetic_order": "none"}, "notes_on_the_results": {"notes": ["In 10²¹ V/m², Vzz comes out as −3.7 (asymmetry 0.62) at U. That isn't given as a value, since the f shell may be partly filled, and this calculation can't be relied on for which of its orbitals are filled.", "Where the asymmetry is near 1, Vzz's sign and axis say little.", "The remaining notes are on the crystal's structure and ground state.", "At its size, the gap in r²SCAN+rVV10 is typically 20 to 40% too narrow, by our tests, and can be under half the real one."]}, "run_times": {"this_property": ["r²SCAN+rVV10 single point with electric field gradients (12 atoms, 150 k-points): 26 s on 16 vCPUs (Intel Xeon)."]}}